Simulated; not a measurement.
{"formula": "RbK2OsO4", "space_group": "I-4m2", "property": "phonon spectrum", "method": {"name": "harmonic phonons by finite displacements in r²SCAN", "program": "Our DFT code for the forces and phonopy 4.13 for the interpolation, with our own scripts for the force constants and sums", "known_error": "In our tests of r²SCAN, 11 of 136 crystals with a measured structure had an imaginary mode, and in 7 crystals whose lowest mode was at 20i to 73i cm⁻¹, VASP's lay within 9 cm⁻¹ of it."}, "notes": ["The force constants are from frozen waves at 5 distinct wavevectors, on a superlattice that is at least 11 Å across.", "Its magnetic state has less symmetry than its space group, as has any distortion that comes with it, which can split modes, and where it makes two kinds of one named point, the softer is listed.", "The LO–TO splitting is from Born charges and ε∞ found by perturbation theory in our DFT code with PBEsol+U, on the crystal as relaxed in PBEsol+U, with a U of 2.5 eV on Os, so the longitudinal modes and the highest frequency are less sure than the rest.", "The zone's boundary is listed only where a wave doubles the cell.", "The dispersion's lines are in the reciprocal axes of the conventional cell, and run from Γ up to the wave that doubles the primitive cell. A point with * is interpolated, which is least sure for the lowest branches, and can make a real mode imaginary. At ζ = 0 the longitudinal modes have their shift for that direction. The moments make some equivalent directions unlike. Each line is only one of those, and its indices don't say which.", "A negative frequency is an imaginary one.", "Wavevectors q are in the reciprocal axes of the conventional cell.", "The values leave out spin–orbit coupling.", "The remaining notes are on the crystal's structure and ground state.", "The magnetic orders were compared without spin–orbit coupling, which is strong on Os, and can change which is lowest.", "r²SCAN can choose the wrong magnetic order, or give one to a crystal that really has none."], "caution": "Some of these results are doubtful; see the notes after them.", "structure": {"cell": {"a": 6.359, "c": 7.345}, "sites": [["Rb", "2a", 0, 0, 0], ["K", "2b", 0, 0, 0.5], ["K", "2c", 0, 0.5, 0.25], ["Os", "2d", 0, 0.5, 0.75], ["O", "8h", 0.2957, 0.7957, 0.25]], "relaxed_in": "r²SCAN", "starting_structure": "a calculated one from the Alexandria database"}, "values": {"has_imaginary_modes": true, "most_imaginary_frequency_cm-1": -64, "most_imaginary_at": "Γ", "highest_frequency_cm-1": 863, "optical_frequencies_at_gamma_cm-1": [-64, 87, 93, 97, 102, 110, 111, 123, 132, 145, 155, 158, 169, 238, 292, 312, 335, 634, 662, 745, 858], "frequencies_at_zone_boundary_cm-1": {"q = (1/2, 1/2, 0)": [-13, 56, 62, 66, 77, 82, 90, 97, 97, 112, 126, 132, 162, 164, 167, 186, 239, 325, 333, 344, 631, 688, 782, 863], "q = (1/2, 0, 1/2)": [35, 56, 61, 69, 86, 93, 97, 101, 102, 112, 118, 126, 141, 158, 163, 186, 249, 301, 336, 343, 656, 664, 778, 857], "q = (0, 0, 1)": [53, 55, 56, 82, 85, 87, 92, 93, 94, 96, 103, 113, 143, 158, 166, 176, 272, 298, 317, 363, 646, 656, 758, 860]}, "dispersion_cm-1": {"(ζ, 0, 0)": {"ζ = 0": [-64, 0, 0, 0, 87, 94, 97, 102, 111, 119, 123, 136, 145, 158, 160, 181, 238, 299, 335, 344, 662, 663, 801, 858], "ζ = 1/4*": [-55, 20, 34, 56, 75, 93, 98, 106, 110, 118, 120, 132, 153, 157, 159, 177, 240, 300, 334, 347, 658, 665, 797, 859], "ζ = 1/2*": [-27, 41, 60, 67, 82, 92, 97, 102, 106, 113, 120, 125, 150, 157, 162, 170, 251, 301, 329, 355, 652, 666, 783, 860], "ζ = 3/4*": [38, 59, 68, 72, 75, 85, 91, 98, 101, 103, 111, 127, 138, 160, 164, 173, 265, 301, 320, 361, 649, 660, 766, 860], "ζ = 1": [53, 55, 56, 82, 85, 87, 92, 93, 94, 96, 103, 113, 143, 158, 166, 176, 272, 298, 317, 363, 646, 656, 758, 860]}, "(ζ, ζ, 0)": {"ζ = 0": [-64, 0, 0, 0, 87, 93, 97, 102, 111, 123, 125, 132, 145, 155, 158, 186, 238, 312, 330, 335, 634, 662, 826, 858], "ζ = 1/8*": [-59, 15, 22, 43, 77, 94, 100, 101, 111, 120, 127, 130, 151, 157, 162, 179, 238, 313, 332, 335, 633, 664, 820, 860], "ζ = 1/4*": [-46, 30, 43, 67, 75, 90, 98, 98, 112, 116, 128, 130, 158, 162, 164, 173, 238, 316, 334, 337, 633, 671, 806, 863], "ζ = 3/8*": [-26, 46, 58, 63, 83, 85, 93, 94, 105, 114, 126, 130, 161, 162, 166, 182, 239, 322, 333, 342, 632, 682, 790, 863], "ζ = 1/2": [-13, 56, 62, 66, 77, 82, 90, 97, 97, 112, 126, 132, 162, 164, 167, 186, 239, 325, 333, 344, 631, 688, 782, 863]}, "(0, 0, ζ)": {"ζ = 0": [-59, 0, 0, 0, 93, 93, 102, 110, 111, 121, 132, 143, 152, 155, 158, 169, 260, 292, 312, 336, 634, 662, 745, 858], "ζ = 1/4*": [-48, 19, 21, 37, 90, 94, 98, 108, 110, 117, 130, 142, 149, 152, 164, 171, 263, 292, 312, 339, 636, 662, 747, 859], "ζ = 1/2*": [19, 37, 39, 66, 85, 92, 95, 103, 105, 106, 123, 137, 142, 153, 169, 176, 268, 294, 313, 348, 642, 661, 752, 859], "ζ = 3/4*": [50, 50, 52, 82, 82, 89, 90, 93, 96, 102, 111, 121, 142, 156, 167, 177, 271, 296, 316, 358, 645, 658, 756, 860], "ζ = 1": [53, 55, 56, 82, 85, 87, 92, 93, 94, 96, 103, 113, 143, 158, 166, 176, 272, 298, 317, 363, 646, 656, 758, 860]}}, "density_of_states": {"bin_width_cm-1": 50, "percent_of_modes": [5, 25, 22, 13, 2, 3, 10, 2, 0, 0, 0, 0, 2, 6, 0, 4, 0, 4], "percent_imaginary": 1.5}, "mean_frequency_cm-1": null, "zero_point_energy_meV_per_atom": null, "vibrational_entropy_J_per_K_mol_atoms": null, "isochoric_heat_capacity_J_per_K_mol_atoms": null}, "ground_state": {"method": "r²SCAN", "program": "our DFT code", "energy_above_hull_meV_per_atom": 11, "magnetic_order": "antiferromagnetic", "kind_of_order_is_decided_in_this_method": false}, "notes_on_the_results": {"notes": ["There are imaginary modes at 3 of the 5 wavevectors that were calculated. The lowest calculated mode is 64i cm⁻¹ at Γ. It has 98% of its kinetic energy on O, and moves the atoms mostly along c. O moves furthest. So the crystal would distort at 0 K, unless zero-point motion prevents it. Heat can make such a structure stable, which harmonic phonons can't show.", "The optical frequencies at Γ are without the shift of the longitudinal modes, which takes none above the highest.", "The sums over the modes don't count as values, since they need every mode to be real. With every imaginary mode, which is 1.5% of all, taken as a real one of the same size, the sums over the zone give a mean frequency of 244 cm⁻¹, a zero-point energy of 45.5 meV per atom, and at 298 K an entropy of 33.4 and a heat capacity of 21.3 J/(K·mol of atoms). The lowest gap in the spectrum runs from 186 to 238 cm⁻¹.", "The forces are those of its calculated antiferromagnetic order at 0 K.", "The remaining notes are on the crystal's structure and ground state.", "The magnetic order is undecided, since the lowest states are too close to rank with confidence.", "The gap depends on the order: in r²SCAN and on the same k-points, another state, with a net moment of 1.0 μB per formula unit, has a gap that is 0.09 eV narrower.", "A distortion to a lower symmetry strains the crystal by up to 0.9% and shifts atoms by up to 0.03 Å, which is averaged out in the structure that is given.", "Without a U, the gap in r²SCAN of a compound with moments on an open d shell can be several times too narrow."]}, "run_times": {"this_property": ["Our DFT code, r²SCAN single point, 65 runs (spin-polarised): from 21 s (16 atoms, 256 k-points) to 3.5 min (32 atoms, 128 k-points) on 16 vCPUs, summing to 1.7 h.", "Our DFT code, PBEsol+U single point, 7 runs (16 atoms, spin-polarised): from 9 s (24 k-points, light settings) to 32 s (144 k-points) on 4 vCPUs (Intel Xeon), summing to 1.9 min.", "Our DFT code, PBEsol+U single point (16 atoms, 192 k-points, spin-polarised): 19 s on 16 vCPUs (Intel Xeon).", "Our DFT code, PBEsol+U search for the lowest filling of the orbitals, 2 runs (16 atoms, 8 k-points, spin-polarised, light settings): 7 to 39 s each on 4 vCPUs (Intel Xeon).", "Our DFT code, PBEsol+U relaxation (16 atoms, 72 k-points, spin-polarised, 7 steps): 20 s on 16 vCPUs (Intel Xeon).", "Our DFT code, PBEsol+U single point with band energies, 2 runs (16 atoms, 144 k-points, spin-polarised): 18 s (bands at 15 k-points) and 83 s (bands at 94 k-points) on 16 vCPUs (Intel Xeon).", "Our DFT code, PBEsol+U DFPT permittivity and Born charges with their ground state (16 atoms, 144 k-points, further k-points of its own for the field's response, spin-polarised): 95 s on 16 vCPUs (Intel Xeon).", "phonopy, phonon spectrum and thermal properties from given force constants (8 atoms): 2 s on 4 vCPUs (AMD EPYC).", "phonopy, phonon density of states from given force constants (8 atoms): 2 s on 4 vCPUs (AMD EPYC).", "phonopy, phonon dispersion from given force constants (8 atoms): 1 s on 4 vCPUs (AMD EPYC).", "Together these used 29 vCPU-hours."]}}